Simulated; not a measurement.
{"formula": "Ti4GeSi7", "space_group": "P-1", "property": "surface energy and work function", "of": {"face": "(0 0 1)", "termination": "2 Ti, with 2 Si at 0.49 Å and GeSi at 1.15 Å beneath it as cut"}, "method": {"name": "r²SCAN on a slab", "program": "dft", "known_error": "In our r²SCAN tests, work functions were 0.2 eV too low on average and up to 0.7 (37 faces of 16 crystals), and five elements' mean surface energies within 21% of measurement; compounds' are untested."}, "notes": ["The surface stress is rough: in our test on one face of a metal, it went from 0.8 to 1.9 N/m with the mesh and the thickness.", "The slab is bare and stoichiometric. A learned potential (PET-OMat) chose its cut and starting positions, from which r²SCAN relaxed it. A reconstruction may have been missed, and no other thickness was tried."], "structure": {"cell": {"a": 7.152, "b": 7.91, "c": 7.931, "alpha": 89.77, "beta": 63.2, "gamma": 63.12}, "sites": [["Ti", "2i", 0.0044, 0.2903, 0.4467], ["Ti", "2i", 0.2472, 0.7085, 0.0511], ["Ti", "2i", 0.2579, 0.29, 0.9482], ["Ti", "2i", 0.4922, 0.7085, 0.553], ["Ge", "2i", 0.0746, 0.3806, 0.7202], ["Si", "2i", 0.062, 0.9993, 0.6249], ["Si", "2i", 0.175, 0.6223, 0.7817], ["Si", "2i", 0.1875, -0.0003, 0.8752], ["Si", "2i", 0.3129, 0.9994, 0.1247], ["Si", "2i", 0.3279, 0.3776, 0.2205], ["Si", "2i", 0.4295, 0.6127, 0.2782], ["Si", "2i", 0.4366, 0.0002, 0.3748]], "relaxed_in": "r²SCAN", "starting_structure": "an ordered model of a disordered alloy, made by putting other elements into a structure from the Materials Project or the Crystallography Open Database and relaxing it with the learned potential PET-OMat", "slab": {"atoms": 48, "thickness_A": 13.7, "surface_cell": {"a": 7.15, "b": 7.91, "gamma": 63.1}}}, "values": {"surface_energy_J_per_m2": 1.83, "work_function_eV": 3.41, "tensile_surface_stress_averaged_over_directions_N_per_m": 1.3, "outer_atoms_move_out_from_slab_middle_A": {"Ti": -0.22}}, "ground_state": {"method": "r²SCAN", "program": "dft", "energy_above_hull_meV_per_atom": 21, "magnetic_order": "none"}, "notes_on_the_results": {"notes": ["The cut breaks 23.8 Ti–Si (2.59 to 2.88 Å), 7.9 Si–Si (2.51 to 2.53 Å), 7.9 Ti–Ge (2.60 Å) and 7.9 Ti–Ti (3.35 to 3.39 Å) bonds per nm², besides 4.0 Ge–Si (3.14 Å) contacts, for the two new faces together."]}, "run_times": {"this_property": ["The learned potential PET-OMat, first guess at the structure, which DFT may not use (24 atoms): 11 s on 4 vCPUs (AMD EPYC).", "The learned potential PET-OMat, screening and relaxations of candidate slabs, 4 runs: from 84 s (at most 200 atoms, 5 faces) to 4.2 min (at most 112 atoms, 13 faces) on 16 vCPUs (AMD EPYC), summing to 9.3 min.", "r²SCAN relaxation in a fixed cell, 4 runs (48 atoms, cell with vacuum): from 35 s (30 k-points, 4 steps) to 49 s (30 k-points, 6 steps) on 16 vCPUs (AMD EPYC), summing to 2.7 min.", "r²SCAN single point, 7 runs: from 36 s (48 atoms, 49 k-points, cell with vacuum) to 72 s (48 atoms, 56 k-points, cell with vacuum) on 16 vCPUs (AMD EPYC), summing to 5.9 min.", "Together these used 4.8 vCPU-hours.", "These runs were for 4 cuts of its faces together."]}}